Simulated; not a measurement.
{"formula": "ScTi6Ge4", "space_group": "R-3m", "property": "plasma frequency and Fermi velocity", "method": {"name": "r²SCAN", "program": "The DFT code and BoltzTraP2 26.3.1", "known_error": "In our tests on 28 metals, its plasma frequencies missed the measured ones by 13% in the median and were mostly too high, most of all in the magnets Fe and FeSn, at 1.7 and 2.6 times the measured."}, "notes": ["BoltzTraP2 interpolated the bands from 396 irreducible k-points. The sums over the Fermi surface are at 300 K, without spin–orbit coupling. The plasma frequency is Drude's, unscreened. All electrons are taken to have one mean free path λ, which isn't calculated. Correlations that make electrons heavier are left out.", "These are the figures of the magnetic order that is given, and can change much with that order.", "The remaining notes are on the crystal's structure and ground state.", "r²SCAN can give a metal moments that are too large, or that the real one lacks, and can choose the wrong order."], "caution": "The crystal's structure or ground state is in some doubt; see the notes after the results.", "structure": {"cell": {"a": 5.546, "c": 20.984}, "sites": [["Sc", "3a", 0, 0, 0], ["Ti", "18h", 0.1649, 0.8351, 0.4361], ["Ge", "6c", 0, 0, 0.1267], ["Ge", "6c", 0, 0, 0.3328]], "relaxed_in": "r²SCAN", "starting_structure": "a calculated one from the Open Quantum Materials Database"}, "values": {"plasma_frequency_eV": 2.82, "rms_fermi_velocity_1e5_m_per_s": 2.7, "resistivity_times_mean_free_path_1e-16_ohm_m2": 17.8, "lowest_plasma_frequency_eV": 1.88, "highest_plasma_frequency_eV": 3.19, "resistivity_times_mean_free_path_along_best_axis_1e-16_ohm_m2": 14.1, "resistivity_times_mean_free_path_along_worst_axis_1e-16_ohm_m2": 36.8, "spin_polarisation_of_current_percent": -20}, "ground_state": {"method": "r²SCAN", "program": "dft", "energy_above_hull_meV_per_atom": 122, "magnetic_order": "ferromagnetic", "kind_of_order_is_decided_in_this_method": false}, "notes_on_the_results": {"notes": ["The plasma frequency is 3.19 eV in the ab plane and 1.88 along c, with a root mean square of 2.82.", "The resistivity times λ is 14.1 × 10⁻¹⁶ Ω m² in the ab plane and 36.8 along c, with a harmonic mean of 17.8.", "The mean plasma frequency is 1.78 eV for the majority spin and 2.19 eV for the minority spin, which add in squares. In these sums the two spins have 0.24 and 0.47 states per eV and atom, with root-mean-square velocities of 2.93 and 2.58 × 10⁵ m/s. With one relaxation time, the current's spin polarisation is 20%, in favour of the minority spin.", "The remaining notes are on the crystal's structure and ground state.", "The magnetic order is undecided, since the lowest states are too close to rank with confidence."]}, "run_times": {"this_property": ["r²SCAN single point with band energies, 5 runs (11 atoms, 784 k-points, spin-polarised): from 22 s (bands at 58 k-points) to 2.0 min (bands at 144 k-points) on 16 vCPUs (Intel Xeon), summing to 5.0 min.", "BoltzTraP2, band interpolation and Boltzmann transport, 3 runs (11 atoms): from 6 s (15 bands, 58 irreducible k-points) to 7 s (16 bands, 396 irreducible k-points) on 4 vCPUs (AMD EPYC), summing to 19 s.", "Together these used 82 vCPU-minutes."]}}